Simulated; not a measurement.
{"formula": "Tl2Ta2(HP5O16)(PO4)2", "space_group": "P2_1/m", "property": "refractive index and optical absorption", "method": {"name": "r²SCAN by independent particles, moved to HSE06's gap, without excitons, local fields, phonons or spin–orbit coupling", "program": "dft", "known_error": "In our tests on 54 crystals with direct gaps over 1.2 eV, it missed the refractive index measured below the gap by 3% on average, while Abbe numbers were about a quarter too high, and absorption near the edge was often only half the measured."}, "notes": ["If p, d or f levels of Tl form a band edge, spin–orbit coupling mixes them, which can brighten a weak or forbidden transition, though not one that parity forbids, and can shrink the spread between polarisations.", "The onsets share the error of HSE06's gap. In our tests on 35 oxides of early transition metals to which it gave over 4 eV, HSE06's gap was always wider than the measured one, mostly an edge of absorption, by 1.0 eV on average.", "Coordinates of k are in the reciprocal axes of the conventional cell.", "The remaining notes are on the crystal's structure and ground state.", "In a wide-gap oxide of Ti, V, Nb, Ta, Mo or W, the gap in r²SCAN is typically 0 to 15% below the measured edge of absorption, by our tests."], "caution": "Some of these results are doubtful; see the notes after them.", "values": {"refractive_index_at_long_wavelengths": 1.74, "electronic_permittivity": 3.02, "refractive_index_at_589_nm": 1.77, "refractive_index_at_589_nm_by_polarisation": {"at 13° from c": 1.76, "along b": 1.77, "at 18° from a": 1.78}, "birefringence_at_long_wavelengths": 0.021, "birefringence_at_589_nm": 0.024, "abbe_number": 33, "onset_of_direct_absorption_at_1_per_μm_eV": 4.49, "onset_above_band_gap_eV": 0.19, "onset_of_direct_absorption_at_10_per_μm_eV": 5.29, "direct_absorption_at_589_nm_per_μm": 0, "efficiency_of_an_ideal_solar_cell_0.5_μm_thick_by_direct_absorption_percent": 0.0}, "structure": {"cell": {"a": 5.158, "b": 18.541, "c": 10.834, "beta": 95.78}, "sites": [["Tl", "2e", 0.1781, 0.25, 0.225], ["Tl", "2e", 0.7328, 0.25, 0.4788], ["Ta", "4f", 0.1943, 0.5237, 0.3043], ["H", "2e", 0.1789, 0.25, 0.7724], ["P", "2e", 0.6138, 0.25, 0.8297], ["P", "4f", 0.175, 0.6262, 0.0346], ["P", "4f", 0.2672, 0.0978, 0.5441], ["P", "4f", 0.3368, 0.5849, 0.7985], ["O", "2e", 0.3571, 0.25, 0.745], ["O", "2e", 0.8457, 0.25, 0.7608], ["O", "4f", 0.0203, 0.0936, 0.6151], ["O", "4f", 0.0624, 0.1598, 0.0243], ["O", "4f", 0.1155, 0.5343, 0.7451], ["O", "4f", 0.1459, 0.578, 0.1466], ["O", "4f", 0.2512, 0.0303, 0.4574], ["O", "4f", 0.2926, 0.1662, 0.4773], ["O", "4f", 0.3123, 0.6604, 0.7568], ["O", "4f", 0.3292, 0.5774, 0.9467], ["O", "4f", 0.3998, 0.6831, 0.0801], ["O", "4f", 0.4065, 0.0469, 0.2215], ["O", "4f", 0.4995, 0.0818, 0.6442]], "relaxed_in": "r²SCAN", "starting_structure": "a calculated one from the Materials Project"}, "ground_state": {"method": "r²SCAN", "program": "dft", "energy_above_hull_meV_per_atom": 0, "magnetic_order": "none"}, "notes_on_the_results": {"notes": ["Every transition is moved up by 0.78 eV, which makes the least direct gap 4.46 eV, as in HSE06. The band gap in HSE06 is 4.30 eV, and without phonons nothing is absorbed between the two.", "The transition across r²SCAN's least direct gap, at a point near k = (0.38, 0.02, 0.23), is forbidden or nearly so: its Kane energy 2|p|²/m is under 0.01 eV. The first transition at that point whose mean Kane energy is 1 eV or more lies 1.48 eV higher.", "Some polarisation reaches 1 per μm at 4.48 eV, and at 4.59 eV all of them do, a spread of 0.11 eV. The first polarisation lies at 39° from a and the last at 30° from c, 86° apart.", "Up to 11 eV, the mean ε₂, smoothed by 0.1 eV, has peaks of 1.8 at 5.8 eV and 2.9 at 7.0 eV.", "Spin–orbit coupling, which is left out, narrows the least direct gap by 0.08 eV, and may move the onsets by as much."]}, "run_times": {"this_property": ["HSE06 single point with band energies (72 atoms, 6 k-points, bands at 8 k-points): 70 s on 32 vCPUs (AMD EPYC).", "r²SCAN single point with independent-particle optics (72 atoms, 16 k-points, 8-point k-mesh for the optics, 469 bands, k·p interpolation between the k-points): 93 s on 16 vCPUs (AMD EPYC).", "r²SCAN single point with independent-particle optics (72 atoms, 16 k-points, 1 k-point for the optics, 144 empty bands): 70 s on 16 vCPUs (AMD EPYC).", "Together these used 81 vCPU-minutes."]}}